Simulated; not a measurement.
{"formula": "La4PtPSe2", "space_group": "P2/m", "property": "Bader charges", "method": {"name": "r²SCAN+rVV10, with Bader's analysis of the density", "program": "our DFT code", "known_error": "In our tests on over 100 crystals, our DFT code's and VASP's mean charges of an element differed by 0.01 e in the median, and by about 0.3 e at most, in perchlorates, where our DFT code's match a calculation with all the electrons."}, "notes": ["Sites are numbered by element in the order of the structure's list, and are given only where an element's atoms differ by 0.05 e or more.", "A Bader charge is not an oxidation state: in a salt it's usually smaller, and in an alloy it also counts how the atoms share the space.", "Our own script averages the atoms' charges, and gives any maximum of the density on a bond between two like atoms of a non-metal or metalloid to those atoms.", "Electrons between the atoms, as in an electride, count as an atom's unless the density has a maximum there.", "The values leave out spin–orbit coupling."], "values": {"mean_charges_e": {"La": 1.62, "Pt": -1.81, "P": -1.83, "Se": -1.41}, "charges_of_unlike_sites_e": {"La1": 1.65, "La2": 1.58}, "mean_basin_volumes_Å3": {"La": 22.7, "Pt": 34.4, "P": 32.1, "Se": 33.4}}, "structure": {"cell": {"a": 7.495, "b": 4.218, "c": 7.531, "beta": 109.62}, "sites": [["La", "2m", 0.2605, 0, 0.7591], ["La", "2n", 0.2405, 0.5, 0.2308], ["Pt", "1a", 0, 0, 0], ["P", "1e", 0.5, 0.5, 0], ["Se", "1f", 0, 0.5, 0.5], ["Se", "1g", 0.5, 0, 0.5]], "relaxed_in": "r²SCAN+rVV10", "starting_structure": "a calculated one from the Alexandria database"}, "ground_state": {"method": "r²SCAN+rVV10", "program": "our DFT code", "energy_above_hull_meV_per_atom": 73, "magnetic_order": "none"}, "run_times": {"this_property": ["Our DFT code, r²SCAN+rVV10 single point with Bader charges (8 atoms, 384 k-points): 18 s on 16 vCPUs (AMD EPYC)."]}}